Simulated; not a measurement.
{"film": "organosilicate glass (SiCOH) with one methyl group to each Si", "guest": "Zn", "method": "Plane-wave PAW DFT in our DFT code, at Γ, in fixed periodic cells with one added atom of the guest. Many starts were proposed by a learned potential, and r²SCAN found every structure here, with a cutoff of 330 eV, coarse grids and a held total spin. Energies are single points at those structures, with a free spin and the program's search for lower electronic states, in r²SCAN, r²SCAN+rVV10 and PBEsol at 570 eV, and in HSE06 and DD-PBE0 at 510 eV. (The cutoffs are smooth, and the program's warnings quote their upper ends, 10% higher.) Another method may prefer another site, spin or path than r²SCAN's. DD-PBE0 is PBE0 with 1/ε∞ of exact exchange, here 0.47. A full shell with a wide gap was tested for a magnetic state only in r²SCAN. There is no spin–orbit coupling, and no thermal or zero-point term. A cell's highest filled and lowest empty Kohn–Sham levels are given where they lie at the guest, shifted for its images, which can put them outside the gap.", "cells": "The film is modelled by 5 periodic cells, with no surface, which were chosen from 12 for a low energy and a wide gap. Each was built from chosen groups, with no dangling bond, by Wooten, Winer and Weaire's bond switching on our own rough springs, at a chosen 1.3 g/cm³, so its chemistry is assumed, and a deposited film has more defects. The learned potential PET-MAD-S 1.6 then relaxed each, with or without a brief anneal, and kept whichever of 70 or more local disturbances lowered it, and r²SCAN+rVV10 relaxed it to zero stress. This record uses 3 of them.", "check_against_measurements": "We found no measured energy of solution or charge level to check these against. Ten ions' bonds in silica, two silicate glasses and As₂Se₃ were a mean of 3.7% from those in X-ray absorption, and mostly too long, which missed our mark of 3%. The measured ions have compensating charges nearby, which these lack, and six are in a glass of another composition.", "known_errors": "Cells scatter by a median 0.14 eV, and in 10 trials another seed's first search moved the stablest energy by a mean of 0.15 eV (each about 6% of a typical one), and at worst by 0.65 eV. In cells four times as large, 9 energies at charge +1 moved by a mean of 0.02 eV (about 1%), 16 at +2 by 0.10 eV (2%), and 10 at higher charges by 0.25 eV (5%), and at worst by 0.53 eV. About a tenth of charged sites have a potential that is centred away from the guest, and can be further off. VASP's r²SCAN, at the same structures, differed from 21 energies of solution by a mean of 0.04 eV (1.5%). A search twice as hard found a site over 0.1 eV lower for 16 of 81 charges, and ended that much higher for 3. Real films have rarer and deeper sites, and other defects, than a few small cells do, and their density may differ.", "film_alone": {"atoms_in_a_cell": {"Si": 22, "C": 22, "O": 33, "H": 66}, "density_g_per_cm3": 1.5, "r²SCAN_permittivity_at_Γ_as_a_median_of_three_cells": {"static": 3.07, "optical": 2.14}, "gap_at_Γ_eV": {"r²SCAN": 6.06, "r²SCAN+rVV10": 5.91, "PBEsol": 5.47, "HSE06": 6.88, "DD-PBE0": 9.55}}, "definitions": "An energy of solution is that of moving one atom from its own crystal (hcp Zn, relaxed in each semilocal method on a dense mesh), or from the vacuum, to the lowest site found in a cell. Any electrons go to or from the middle of that method's gap. A real contact sets another Fermi level, and each eV higher adds the charge × 1 eV, so a negative energy needn't mean that the metal dissolves. A charge is the whole cell's, and needn't be the guest's oxidation state. Its images are corrected by Kumagai and Oba's scheme. Charges from 0 to +2 were tried. A learned potential relaxed over 100 starts in a cell, in its voids and its bonds, and at each charge r²SCAN relaxed the lowest few and some others. The guest replaces no atom, so a slow reaction with the film could end lower. A charge has values only if r²SCAN leaves no loose electron, hole or spin in the film in at least half of the cells, though the film's own bonds may take up or give a pair of electrons. A level under 0 or over the gap lies in a band. Two of the film's atoms count as bonded up to 0.33 Å over their covalent radii's sum, unless both are Si, Ge, B or P and they share two or more N, O or C neighbours. A bond is listed as broken or made only if their distance also changes by over 0.5 Å, and a metal's contacts with metals, Si or Ge aren't listed.", "stablest_charge_at_mid-gap": {"r²SCAN": "0", "r²SCAN+rVV10": "0", "PBEsol": "0", "HSE06": "0", "DD-PBE0": "0"}, "its_mean_energy_of_solution_eV": {"from_its_crystal": {"r²SCAN": 1.4, "r²SCAN+rVV10": 1.39, "PBEsol": 1.51}, "from_the_free_atom": {"r²SCAN": -0.07, "r²SCAN+rVV10": -0.29, "PBEsol": -0.07, "HSE06": 0.17, "DD-PBE0": 0.16}}, "mean_charge_levels_over_the_valence_edge_eV": {"r²SCAN": {"+2/0": 1.81}, "r²SCAN+rVV10": {"+2/+1": 1.84, "+1/0": 1.84}, "PBEsol": {"+2/0": 1.59}, "HSE06": {"+2/0": 2.42}, "DD-PBE0": {"+2/0": 4.15}}, "methods_agree_on": {"the_stablest_charge": true, "the_sign_from_its_crystal": true, "the_sign_from_the_free_atom": false}, "by_charge": {"0": {"mean_from_its_crystal_eV": {"r²SCAN": 1.4, "r²SCAN+rVV10": 1.39, "PBEsol": 1.51}, "mean_from_the_free_atom_eV": {"r²SCAN": -0.07, "r²SCAN+rVV10": -0.29, "PBEsol": -0.07, "HSE06": 0.17, "DD-PBE0": 0.16}, "r²SCAN_lowest_sites": {"cell 1": {"from_its_crystal_eV": 1.42, "film's_bonds_changed": "none", "neighbours_Å": "none (the nearest is H at 2.81)", "guest's_Bader_charge_e": 0.09, "cell's_moment_μB": 0, "highest_filled_level": {"over_the_film's_valence_edge_eV": 1.69, "share_on_the_guest": 0.7}, "atoms_within_3.6_Å_of_the_guest_xyz": "H -1.42 1.61 1.81; H -2.74 0.46 -0.64; H -0.12 -1.97 2.14; H -1.61 -2.15 -1.26; O 2.49 -1.36 -1.39; H -1.09 1.41 -2.69; O 2.70 1.23 -1.34; H 0.57 0.66 3.23; O 2.95 1.04 1.27; H 0.55 2.05 -2.70; O 1.69 3.10 0.18"}, "cell 2": {"from_its_crystal_eV": 1.41, "film's_bonds_changed": {"broken": {"C–H": 1}}, "neighbours_Å": "H 1.52, C 1.93", "guest's_Bader_charge_e": 0.82, "cell's_moment_μB": 0, "highest_filled_level": {"over_the_film's_valence_edge_eV": 0.63, "share_on_the_guest": 0.12}, "atoms_within_3.6_Å_of_the_guest_xyz": "H 0.82 0.80 0.99; C -1.24 -1.02 -1.06; H -1.65 -0.28 -1.77; H -0.67 -1.74 -1.65; H 1.42 -2.03 0.92; O 1.93 0.33 -1.90; O -0.03 1.97 -2.42; H 0.08 -3.10 0.50; Si -2.67 -1.82 -0.23; H 3.09 -0.36 1.04; C 1.11 -3.07 0.83; H -2.96 -0.38 1.76; H 1.59 -0.22 3.12; Si 1.25 1.22 -3.10"}, "cell 3": {"from_its_crystal_eV": 1.38, "film's_bonds_changed": "none", "neighbours_Å": "none (the nearest is H at 2.94)", "guest's_Bader_charge_e": 0.08, "cell's_moment_μB": 0, "highest_filled_level": {"over_the_film's_valence_edge_eV": 1.07, "share_on_the_guest": 0.73}, "atoms_within_3.6_Å_of_the_guest_xyz": "H 0.34 2.67 1.20; H -2.64 -1.22 0.63; H 1.71 -2.10 1.34; H 1.86 -1.12 -2.13; H -0.34 2.40 -1.97; H -0.62 0.65 3.10; H 3.11 0.81 0.99; O -2.56 0.19 -2.27; H 0.87 -3.31 0.36"}}}, "+1": {"mean_from_its_crystal_eV": {"r²SCAN": 2.62, "r²SCAN+rVV10": 2.51, "PBEsol": 2.76}, "mean_from_the_free_atom_eV": {"r²SCAN": 1.14, "r²SCAN+rVV10": 0.82, "PBEsol": 1.18, "HSE06": 1.25, "DD-PBE0": 0.8}, "r²SCAN_lowest_sites": {"cell 1": {"from_its_crystal_eV": 2.4, "charge_correction_in_that_eV": 0.51, "film's_bonds_changed": "none", "neighbours_Å": "O 2.13, O 2.16, O 2.24", "guest's_Bader_charge_e": 0.77, "cell's_moment_μB": 1.0, "guest's_Hirshfeld_moment_μB": 0.66, "highest_filled_level": {"over_the_film's_valence_edge_eV": 1.06, "share_on_the_guest": 0.62}, "lowest_empty_level": {"over_the_film's_valence_edge_eV": 2.83, "share_on_the_guest": 0.58}, "atoms_within_3.6_Å_of_the_guest_xyz": "O 1.25 1.60 0.65; O 0.93 -0.77 -1.79; O 1.09 -1.51 1.25; O 1.06 1.78 -1.91; O -0.02 -2.88 -0.66; Si 0.16 -2.86 0.95; H -2.03 -1.84 1.40; Si 1.37 2.70 -0.60; Si 1.65 0.46 -2.66; Si 1.29 1.82 2.32; Si 0.67 -2.40 -2.05; H -1.13 1.58 2.61; O 1.72 0.38 2.93; Si 2.19 -1.10 2.44; C -1.47 -2.70 1.78"}, "cell 2": {"from_its_crystal_eV": 2.87, "charge_correction_in_that_eV": 0.52, "film's_bonds_changed": "none", "neighbours_Å": "O 2.10, O 2.17", "guest's_Bader_charge_e": 0.76, "cell's_moment_μB": 1.0, "guest's_Hirshfeld_moment_μB": 0.67, "highest_filled_level": {"over_the_film's_valence_edge_eV": 0.29, "share_on_the_guest": 0.58}, "lowest_empty_level": {"over_the_film's_valence_edge_eV": 1.99, "share_on_the_guest": 0.58}, "atoms_within_3.6_Å_of_the_guest_xyz": "O -0.42 0.80 -1.90; O 1.47 -0.75 -1.41; H -1.25 -1.80 0.79; H -2.17 -1.18 -0.63; C -1.80 -2.07 -0.12; Si 0.86 0.09 -2.72; H -1.15 -2.64 -0.78; H -0.05 2.83 1.13; Si 3.03 -0.70 -0.77; H -1.52 2.19 1.90; H 2.54 -1.52 1.52; O 3.21 0.85 -0.36; H -2.91 1.61 -0.37; Si -1.47 2.06 -2.32; C -0.64 2.81 2.05; H 0.81 -3.21 1.38"}, "cell 3": {"from_its_crystal_eV": 2.59, "charge_correction_in_that_eV": 0.52, "film's_bonds_changed": "none", "neighbours_Å": "O 2.20, O 2.22, O 2.35, O 2.42", "guest's_Bader_charge_e": 0.79, "cell's_moment_μB": 1.0, "guest's_Hirshfeld_moment_μB": 0.67, "highest_filled_level": {"over_the_film's_valence_edge_eV": 1.14, "share_on_the_guest": 0.62}, "lowest_empty_level": {"over_the_film's_valence_edge_eV": 2.8, "share_on_the_guest": 0.58}, "atoms_within_3.6_Å_of_the_guest_xyz": "O 1.66 -0.30 1.41; O -1.84 -0.92 -0.83; O 0.22 -2.29 -0.51; O -0.64 -0.11 2.33; Si 0.92 0.17 2.81; Si -1.28 -2.43 -1.18; H -2.48 1.51 0.75; H 0.28 0.12 -3.17; H -2.31 2.17 -0.88; H 3.07 -0.02 -1.32; Si 3.06 -1.04 0.91; C -2.96 1.58 -0.22; Si -3.28 -0.08 -0.94"}}}, "+2": {"mean_from_its_crystal_eV": {"r²SCAN": 3.83, "r²SCAN+rVV10": 3.63, "PBEsol": 3.8}, "mean_from_the_free_atom_eV": {"r²SCAN": 2.36, "r²SCAN+rVV10": 1.94, "PBEsol": 2.21, "HSE06": 2.21, "DD-PBE0": 1.41}, "r²SCAN_lowest_sites": {"cell 1": {"from_its_crystal_eV": 3.34, "charge_correction_in_that_eV": 2.06, "film's_bonds_changed": "none", "neighbours_Å": "O 1.97, O 2.00, O 2.05, O 2.15", "guest's_Bader_charge_e": 1.41, "cell's_moment_μB": 0, "lowest_empty_level": {"over_the_film's_valence_edge_eV": 2.89, "share_on_the_guest": 0.38}, "atoms_within_3.6_Å_of_the_guest_xyz": "O -1.19 -0.12 1.57; O 1.85 0.22 -0.73; O -0.91 -1.22 -1.37; O 0.02 1.75 -1.24; O 1.10 0.68 2.21; Si 1.66 1.69 -1.55; O -2.40 0.89 -1.39; Si -2.53 -0.72 -1.38; Si -0.35 0.47 2.93; O 2.30 -1.85 0.72; Si 3.08 -0.56 0.12; Si -1.49 2.15 -1.87; Si -2.63 -1.05 1.62; Si -0.07 -2.38 -2.30; O -3.11 -1.14 0.07; O 0.12 -3.17 1.19; O 1.05 -2.96 -1.29; Si 1.47 -3.20 0.27"}, "cell 2": {"from_its_crystal_eV": 4.33, "charge_correction_in_that_eV": 2.05, "film's_bonds_changed": "none", "neighbours_Å": "O 2.00, O 2.03, O 2.06, O 2.13", "guest's_Bader_charge_e": 1.41, "cell's_moment_μB": 0, "lowest_empty_level": {"over_the_film's_valence_edge_eV": 2.47, "share_on_the_guest": 0.39}, "atoms_within_3.6_Å_of_the_guest_xyz": "O -0.27 1.68 -1.05; O -1.34 -0.96 -1.19; O 0.92 -1.04 1.52; O 2.10 0.09 -0.33; H -1.41 0.79 1.56; C -1.15 1.86 1.46; H -0.10 2.03 1.73; Si 2.33 -1.27 0.60; Si -1.48 2.52 -0.23; O 0.16 0.11 -3.04; Si 0.44 1.65 -2.58; Si -2.59 -1.83 -0.43; Si -1.09 -0.91 -2.89; O -3.04 -0.85 0.79; H 1.12 -3.22 -0.29; Si 0.49 -1.59 3.10; C 2.11 -2.79 -0.42; Si 3.09 1.01 -1.38; O 2.02 1.78 -2.34"}, "cell 3": {"from_its_crystal_eV": 3.83, "charge_correction_in_that_eV": 2.1, "film's_bonds_changed": "none", "neighbours_Å": "O 1.95, O 1.99, O 2.00, O 2.04", "guest's_Bader_charge_e": 1.41, "cell's_moment_μB": 0, "lowest_empty_level": {"over_the_film's_valence_edge_eV": 2.55, "share_on_the_guest": 0.39}, "atoms_within_3.6_Å_of_the_guest_xyz": "O -0.36 0.91 1.69; O -1.41 -0.10 -1.40; O 0.38 -1.71 -0.98; O 1.81 0.69 0.62; Si -1.01 -1.64 -1.94; Si 1.21 1.45 2.00; H -1.57 2.52 -0.09; O -2.82 0.22 1.49; O 2.81 -1.60 -0.10; Si 3.27 -0.07 0.20; Si -1.85 0.98 2.53; Si 1.92 -2.41 -1.19; Si -2.73 0.97 -1.64; C -2.14 2.59 -1.02"}}}}, "doubts": ["Some of these results are doubtful; see the notes after them."], "notes_on_the_results": {"doubts": ["No lower charge than the stablest was tried."]}, "run_times": ["the guest's starting places, by geometry alone, 3 runs: 30 to 38 s each on 4 vCPUs (Intel Xeon).", "relaxations with a learned potential, and not DFT, 18 runs (144 atoms): 7 to 38 s each on one shared H100.", "relaxations at each charge, in r²SCAN at the searches' cutoff, in our DFT code, 3 runs (144 atoms): 785 to 3,319 s each on 8 vCPUs (AMD EPYC, AMD EPYC 9755, Intel Xeon).", "single points in r²SCAN, then r²SCAN+rVV10, then PBEsol, with the search for lower states, in our DFT code, 12 runs (143 to 144 atoms): 48 to 437 s each on 8 vCPUs (AMD EPYC, Intel Xeon).", "single points in HSE06, then DD-PBE0, with the search for lower states, in our DFT code, 3 runs (143 atoms): 13 to 17 s each on one H200.", "single points in HSE06, then DD-PBE0, with the search for lower states, in our DFT code, 6 runs (144 atoms): 15 to 28 s each on one H100.", "relaxations of the film with the guest taken out, in r²SCAN at the searches' cutoff, in our DFT code, 3 runs (143 atoms): 280 to 587 s each on 4 vCPUs (AMD EPYC 9755, Intel Xeon).", "relaxations at each charge, in r²SCAN at the searches' cutoff, in our DFT code (144 atoms): 307 s on 4 vCPUs (AMD EPYC 9755).", "single points in HSE06, then DD-PBE0, with the search for lower states, in our DFT code, 3 runs (144 atoms): 151 to 658 s each on 16 vCPUs (AMD EPYC, Intel Xeon).", "single points in r²SCAN, with the search for lower states, in our DFT code (143 atoms): 137 s on 8 vCPUs (Intel Xeon).", "the free atom in r²SCAN, in our DFT code (1 atoms): 19 s on 8 vCPUs (AMD EPYC).", "the free atom in r²SCAN+rVV10, in our DFT code (1 atoms): 18 s on 8 vCPUs (AMD EPYC).", "the free atom in PBEsol, in our DFT code (1 atoms): 8 s on 8 vCPUs (AMD EPYC).", "the free atom in HSE06, in our DFT code (1 atoms): 29 s on 8 vCPUs (AMD EPYC).", "the free atom in DD-PBE0, in our DFT code (1 atoms): 34 s on 8 vCPUs (AMD EPYC).", "the guest's own crystal, relaxed in r²SCAN, in our DFT code (2 atoms): 11 s on 8 vCPUs (AMD EPYC).", "the guest's own crystal, relaxed in r²SCAN+rVV10, in our DFT code (2 atoms): 12 s on 8 vCPUs (AMD EPYC).", "the guest's own crystal, relaxed in PBEsol, in our DFT code (2 atoms): 8 s on 8 vCPUs (AMD EPYC)."]}